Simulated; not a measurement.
{"formula": "RhP2", "space_group": "Pnnm", "property": "optical response and colour of a metal", "method": {"name": "r²SCAN", "program": "dft", "known_error": "In our tests on 21 metals, its reflectance near 633 nm missed the measured one by 4 percentage points in the median, but by 19 to 28 in copper, TiN and AuAl₂, and in an earlier test by 38 in VN."}, "notes": ["The spectrum is that of independent particles, without local fields or spin–orbit coupling. The free electrons' damping isn't calculated, but taken as 0.1 eV. The transitions between bands are smeared by 0.1 eV, and their lifetimes, which would smooth peaks and dips, are left out.", "A reflectance is a flat surface's at normal incidence, and the colour is that of its mirror reflection in daylight. They and ε are means over polarisations. The film is free-standing and has that mean ε, and the sunlight is AM1.5G. The sphere is far smaller than the wavelength, and a value for a range is a mean over photon energy.", "The lowest plasmon is taken as the first energy at which ε₁ rises through zero with an ε₂ under 2, or under 5 if that zero is sharp. The strongest peak of energy loss can lie far higher."], "caution": "The crystal's structure or ground state is in some doubt; see the notes after the results.", "values": {"unscreened_plasma_energy_of_free_electrons_eV": 3.65, "least_unscreened_plasma_energy_over_polarisations_eV": 3.09, "polarisation_of_plasmon_and_onset": "along c", "lowest_plasmon_eV": 0.98, "interband_onset_eV": 1.23, "width_of_clear_window_above_plasmon_eV": 0.24, "reflectance_percent": {"450 nm": 42, "550 nm": 43, "633 nm": 43, "650 nm": 43}, "permittivity_at_633_nm": {"ε1": 16, "ε2": 12}, "interband_ε2": {"0.5 eV": 0.84, "0.75 eV": 0.93, "1 eV": 2.4, "1.25 eV": 4.3, "1.5 eV": 6.8, "2 eV": 12, "3 eV": 15, "5 eV": 12}, "colour_CIELAB": {"L*": 71, "a*": -1, "b*": 0, "C*": 1}, "sunlight_absorbed_by_an_opaque_piece_percent": 59, "daylight_through_a_10_nm_film_percent": 30, "width_of_hyperbolic_range_eV": 0.16, "absorption_of_a_small_sphere_in_water_um2_per_um3": {"400 to 700 nm": 6.8, "700 to 1350 nm": 3.3}, "mean_interband_ε2_from_800_to_2500_nm": 3.0}, "structure": {"cell": {"a": 4.862, "b": 5.808, "c": 3.24}, "sites": [["Rh", "2a", 0, 0, 0], ["P", "4g", 0.1733, 0.3775, 0]], "relaxed_in": "r²SCAN", "starting_structure": "a calculated one from the Alexandria database"}, "ground_state": {"method": "r²SCAN", "program": "dft", "energy_above_hull_meV_per_atom": 62, "magnetic_order": "none"}, "notes_on_the_results": {"notes": ["The free electrons' plasma energy is 3.65 eV (3.3 along a, 3.1 along b and 4.4 along c). The plasmon is given for light polarised along c, where the crystal conducts best. With the transitions between bands, the lowest plasmon lies at 0.98 eV, where that polarisation's ε₁ rises through zero and ε₂, with the free electrons' part, is 2.1. With such a loss a zero counts only if its width is under a fifth of its energy, and this one's width is 0.09 eV, which depends on the assumed damping. By axis, the lowest plasmons are: 0.72 eV along a, 0.71 eV along b and 0.98 eV along c.", "Up to 8 eV, the mean ε₂ of the transitions between bands has a local peak of 26 at 4.0 eV. For light polarised along c, the ε₂ of the transitions between bands first reaches 1 at 1.23 eV. It stays under 1 from the plasmon up to 1.23 eV, which is a clear window of 0.24 eV.", "At 633 nm, depending on the polarisation, it reflects 42% along a, 41% along b and 46% along c, a contrast of 5 points.", "Between 0.5 and 5 eV, a small sphere of it in water absorbs with its most prominent peak at 0.92 eV, where its cross-section for each volume is 14 μm² per μm³ and ε is −3.3 + 2.5i for the polarisation that absorbs most. By 5 eV that cross-section has risen further, to 44. The sphere's plasmon needs ε₁ near −3.5 and a small ε₂.", "From 0.77 eV to 0.93 eV the crystal is hyperbolic: ε₁ is negative for one polarisation and positive for another, and in both larger in size than ε₂. The loss matters least at 0.85 eV, where ε is 7.5 + 5.0i along a, 5.9 + 2.4i along b and −7.6 + 3.2i along c. Its lower end is set by the positive ε₁, and just beyond it ε is 2.3 + 2.8i along b. Its upper end is set by the negative ε₁, and just beyond it ε is −2.2 + 2.4i along c.", "The remaining notes are on the crystal's structure and ground state.", "The crystal lies 62 meV per atom above another structure of this formula, one from the Materials Project in space group P2_1/c."]}, "run_times": {"this_property": ["r²SCAN single point with independent-particle optics (6 atoms, 660 k-points, 330-point k-mesh for the optics, 67 bands, k·p interpolation between the k-points): 45 s on 4 vCPUs (Intel Xeon)."]}}